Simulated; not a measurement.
{"formula": "WRuIr6", "space_group": "P4/mmm", "property": "electric field gradients and quadrupole couplings", "method": {"name": "r²SCAN", "program": "dft", "known_error": "These runs use's own PAW data, which differ from the ground state's."}, "notes": ["The gradients are for atoms at rest. Vzz is the tensor's principal value of largest size. A coupling is the size of eQVzz/h, for the isotope's tabulated quadrupole moment Q (Stone, IAEA, INDC(NDS)-0833, 2021). A site's number counts its element's sites in the structure's order.", "Spin–orbit coupling is left out, which can move the gradients at and beside W and Ir. In our tests it moved some heavy elements' by next to nothing, and Bi's in Bi₂Se₃ by over half.", "We haven't compared a gradient at W with measurement, so the known error doesn't cover it."], "caution": "Some of these results are doubtful; see the notes after them.", "structure": {"cell": {"a": 5.447, "c": 3.847}, "sites": [["W", "1a", 0, 0, 0], ["Ru", "1c", 0.5, 0.5, 0], ["Ir", "2f", 0, 0.5, 0], ["Ir", "4k", 0.25, 0.25, 0.5]], "relaxed_in": "r²SCAN", "starting_structure": "a calculated one from the Alexandria database"}, "values": {"sites": {"W": {"Vzz_1e21_V_per_m2": -2.68, "asymmetry": 0.0}, "Ru": {"Vzz_1e21_V_per_m2": 1.37, "asymmetry": 0.0, "isotope": "101Ru", "quadrupole_coupling_size_MHz": 15.2, "highest_NQR_line_MHz": 4.56}, "Ir1": {"Vzz_1e21_V_per_m2": -1.64, "asymmetry": 0.33, "Vzz_axis": "at right angles to c (towards a neighbouring W)", "isotope": "191Ir", "quadrupole_coupling_size_MHz": 32.4, "highest_NQR_line_MHz": 16.5}, "Ir2": {"Vzz_1e21_V_per_m2": 2.36, "asymmetry": 0.48, "Vzz_axis": "at right angles to c", "isotope": "191Ir", "quadrupole_coupling_size_MHz": 46.5, "highest_NQR_line_MHz": 24.1}}}, "ground_state": {"method": "r²SCAN", "program": "dft", "energy_above_hull_meV_per_atom": 54, "magnetic_order": "none"}, "notes_on_the_results": {"notes": ["At Ir1, a coarser mesh of k-points changes the gradient by 6%.", "By Löwdin's projections in the DFT code, Ir1's d orbitals hold 7.85 electrons, and dxy + dx²−y² − (dxz + dyz)/2 − dz² is −0.02, with z along the axis of Vzz; Ir2's d orbitals hold 7.85 electrons, and dxy + dx²−y² − (dxz + dyz)/2 − dz² is +0.03, with z along the axis of Vzz. These counts move charge from anions to cations, so they compare only between sites with like neighbours, and to about 0.03 electron. A positive imbalance makes Vzz more positive, but uneven p orbitals, which aren't counted, often outweigh it.", "The gradient at Ir1 and Ir2 is less sure than the known error says.", "At W and Ru, a coarser mesh of k-points may change the gradient by up to a quarter, or by 0.04 × 10²¹ V/m² where it is small."]}, "run_times": {"this_property": ["r²SCAN single point with electric field gradients (8 atoms, 3,388 k-points): 2.2 min on 4 vCPUs (Intel Xeon).", "r²SCAN single point with electric field gradients on a coarser k-mesh as a check (8 atoms, 1,620 k-points): 40 s on 4 vCPUs (Intel Xeon).", "r²SCAN single point (8 atoms, 784 k-points): 30 s on 4 vCPUs (Intel Xeon).", "Together these used 14 vCPU-minutes."]}}